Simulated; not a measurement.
{"formula": "KNa3Pa4O12", "space_group": "Im-3", "property": "relaxed structure and formation energy", "method": {"name": "r²SCAN", "program": "dft", "known_error": "On compounds of Pa to Cm in our tests, with or without rVV10, it missed over 50 measured formation enthalpies by 0.07 to 0.08 eV per atom and 147 volumes by 2.2% on average. Its competing phases and elements may have used any of our builds. Put on one zero, their energies agreed within 0.13 meV per atom in nine of ten, but about one magnetic run in fifty ended in another state."}, "notes": ["A learned potential took the relaxation's first steps, and DFT finished it. No distortion of lower symmetry was looked for, except any that an order of spins or orbitals brings, so the crystal may be unstable against one.", "The values with spin–orbit coupling rest on a further run, with no atom moved. All the others leave it out. With Pa to Cm we haven't tested the coupling's effect on the formation energy against measurement, and it can differ much between functionals and between programs.", "The hull is built from a list of measured and predicted phases of these elements, in the same method. Most of those were relaxed by a learned potential and then loosely by DFT, which in a few left the potential's cell as it was.", "In our tests the cohesive energies of Th to Cm missed by up to 1 eV per atom.", "The formation energy is relative to bcc K, bcc Na, tetragonal Pa and O₂ molecules.", "Our list of phases has no other structure of this formula, so none was compared.", "Few compounds of Pa have been made, so a missing competing phase is likelier than usual.", "Protactinium has no stable isotope, so this crystal is radioactive.", "Where empty 5f levels set the gap, that in r²SCAN can be far narrower than a hybrid functional's, and we haven't tested it against measurement.", "With spin–orbit coupling a gap in r²SCAN is usually too narrow, so it needn't be nearer the real one than the gap without."], "values": {"formation_energy_eV_per_atom": -3.323, "energy_above_hull_meV_per_atom": 7, "cohesive_energy_eV_per_atom": 6.51, "band_gap_eV": 3.44, "gap_is_direct": false, "least_direct_gap_eV": 3.63, "density_g_per_cm3": 6.79, "volume_Å3_per_atom": 14.96, "magnetic_order": "none", "formation_energy_with_spin_orbit_eV_per_atom": -3.345, "band_gap_with_spin_orbit_eV": 2.84, "least_direct_gap_with_spin_orbit_eV": 3.01, "dimensions_of_bonding": 3, "is_polar": false, "nearest_neighbours_Å": {"Pa–O": 2.18, "Na–O": 2.41, "K–O": 2.98}, "neighbours": {"K": "12 O at 2.98 Å [KO₁₂ icosahedron]", "Na": "8 O (4 at 2.41 and 4 at 3.08 Å) [distorted NaO₈ cube; 4 more O at 3.55 Å]", "Pa": "6 O at 2.18 Å [PaO₆ octahedron]", "O": "2 Pa at 2.18 Å (150° apart), 2 Na at 2.41 and 3.08 Å and 1 K at 2.98 Å"}, "shortest_distances_of_other_pairs_Å": {"K–Pa": 3.65, "Na–Pa": 3.65}, "lowest_mixture_of_other_formulas": [{"formula": "NaPa3O8", "space_group": "C2/m", "share_of_atoms": 0.45, "formation_energy_eV_per_atom": -3.708, "structure_is_from": "our own calculations"}, {"formula": "Na3PaO4", "space_group": "Fmmm", "share_of_atoms": 0.3, "formation_energy_eV_per_atom": -2.733, "structure_is_by_analogy": true}, {"formula": "KPaO3", "space_group": "Pm-3m", "share_of_atoms": 0.25, "formation_energy_eV_per_atom": -3.368, "structure_is_from": "the Materials Project"}], "energy_above_that_mixture_meV_per_atom": 7}, "structure": {"cell": {"a": 8.427}, "sites": [["K", "2a", 0, 0, 0], ["Na", "6b", 0, 0.5, 0.5], ["Pa", "8c", 0.25, 0.25, 0.25], ["O", "24g", 0, 0.1984, 0.2934]], "relaxed_in": "r²SCAN", "before_relaxation": {"source": "a calculated one from the Alexandria database", "space_group": "Im-3", "cell": {"a": 8.497}, "sites": [["K", "2a", 0, 0, 0], ["Na", "6b", 0, 0.5, 0.5], ["Pa", "8c", 0.25, 0.25, 0.25], ["O", "24g", 0, 0.2013, 0.2914]]}}, "notes_on_the_results": {"notes": ["Through its 8 O, Na shares edges with 4 Na and 8 Pa. Through its 6 O, Pa shares edges with 6 Na, and corners with 6 Pa (Pa–O–Pa 150°). That count leaves out K.", "No moments survive from a start with parallel spins.", "The band gap is indirect, from Γ to H. The least direct gap lies at Γ."]}, "run_times": {"relaxation_and_ground_state": ["The learned potential PET-MAD, first guess at the structure, which DFT may not use (20 atoms): 11 s on 4 vCPUs (Intel Xeon).", "r²SCAN single point, 3 runs (20 atoms): from 7 s (3×3×3 k-mesh) to 16 s (32 k-points, spin-polarised) on 4 vCPUs, summing to 34 s.", "r²SCAN relaxation (20 atoms, 32 k-points, 6 steps): 17 s on 4 vCPUs (Intel Xeon).", "r²SCAN single point with band energies, 2 runs (20 atoms, 32 k-points): 11 s (bands at 4 k-points) and 13 s (bands at 22 k-points) on 4 vCPUs (AMD EPYC).", "r²SCAN+SOC single point with band energies, 2 runs (20 atoms, 3×3×3 k-mesh): 8 s (bands at 8 k-points) and 9 s (with a search for the band edges over many further k-points) on 16 vCPUs (AMD EPYC).", "Together these used 10 vCPU-minutes."]}}